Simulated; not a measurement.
{"formula": "AgBiSn2Se4", "space_group": "P2/m", "property": "electric field gradients and quadrupole couplings", "method": {"name": "r²SCAN+rVV10", "program": "dft", "known_error": "In our tests on 74 crystals, 83 quadrupole couplings of various elements lay typically 10% from the measured ones, and within 25% four times in five, though small ones can be far off."}, "notes": ["The gradients are for atoms at rest. Vzz is the tensor's principal value of largest size. A coupling is the size of eQVzz/h, for the isotope's tabulated quadrupole moment Q (Stone, IAEA, INDC(NDS)-0833, 2021, and for Bi arXiv:2503.19488). A site's number counts its element's sites in the structure's order. The gradients are calculated with harder PAW data than usual, which can change the gradients at elements other than Bi by about a tenth.", "Spin–orbit coupling is left out, which can move the gradients at and beside Bi and Sn. In our tests it moved some heavy elements' by next to nothing, and Bi's in Bi₂Se₃ by over half.", "The remaining notes are on the crystal's structure and ground state.", "r²SCAN+rVV10 puts Cu's and Ag's filled d levels too high, so such a compound's gap is typically 0.6 to 1.1 eV too narrow, and can close."], "caution": "Some of these results are doubtful; see the notes after them.", "structure": {"cell": {"a": 7.161, "b": 4.203, "c": 7.193, "beta": 109.11}, "sites": [["Ag", "1a", 0, 0, 0], ["Bi", "1f", 0, 0.5, 0.5], ["Sn", "1e", 0.5, 0.5, 0], ["Sn", "1g", 0.5, 0, 0.5], ["Se", "2m", 0.2427, 0, 0.7581], ["Se", "2n", 0.243, 0.5, 0.2423]], "relaxed_in": "r²SCAN+rVV10", "starting_structure": "a calculated one from the Alexandria database"}, "values": {"sites": {"Ag": {"Vzz_1e21_V_per_m2": -0.4, "asymmetry": 0.98}, "Bi": {"Vzz_1e21_V_per_m2": -8.07, "asymmetry": 0.29, "Vzz_axis": "at 18° to its shortest bond (to Se)", "isotope": "209Bi", "quadrupole_coupling_size_MHz": 82.3, "highest_NQR_line_MHz": 13.6}, "Sn1": {"Vzz_1e21_V_per_m2": -2.88, "asymmetry": 0.05}, "Sn2": {"Vzz_1e21_V_per_m2": 2.66, "asymmetry": 0.17}, "Se1": {"Vzz_1e21_V_per_m2": -9.43, "asymmetry": 0.08}, "Se2": {"Vzz_1e21_V_per_m2": 10.3, "asymmetry": 0.14}}}, "ground_state": {"method": "r²SCAN+rVV10", "program": "dft", "energy_above_hull_meV_per_atom": 49, "magnetic_order": "none"}, "notes_on_the_results": {"notes": ["At Bi, a coarser mesh of k-points changes the gradient by 6%.", "By Löwdin's projections, Bi's p orbital along the axis of Vzz holds 0.81 electrons, and the two across it 0.79 each on average. These counts move charge from anions to cations, so they compare only between sites with like neighbours, and to about 0.03 electron. In our tests an imbalance of under 0.2 electron followed the gradient poorly.", "At Ag, Sn1, Sn2, Se1 and Se2, a coarser mesh of k-points may change the gradient by up to a quarter, or by 0.04 × 10²¹ V/m² where it is small.", "Where the asymmetry is near 1, Vzz's sign and axis say little.", "The remaining notes are on the crystal's structure and ground state.", "Spin–orbit coupling takes the ground state's density of states at the Fermi level from 0.08 to 0.11 per eV per atom."]}, "run_times": {"this_property": ["r²SCAN+rVV10 single point with electric field gradients, 2 runs (8 atoms, 800 eV cutoff): 62 s (972 k-points) and 2.8 min (1,920 k-points) on 16 vCPUs (Intel Xeon).", "r²SCAN+rVV10 single point (8 atoms, 420 k-points): 20 s on 16 vCPUs (Intel Xeon).", "Together these used 67 vCPU-minutes."]}}